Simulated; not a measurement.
{"formula": "Ca2MgCu4Si3", "space_group": "P-4m2", "property": "orbital make-up of the electronic states", "method": {"name": "r²SCAN, with Löwdin's projections of the states", "program": "our DFT code", "known_error": "In our tests on 61 crystals, our DFT code and VASP agreed within 0.05 eV on a centre and 1 point on a share nine times in ten, but another choice of orbitals often changes a share by 10 to 60% of itself, and typically moves a centre by 0.1 eV, or by 0.3 for an early metal's d and 0.7 for a metal's p."}, "notes": ["Our DFT code projects the states on free atoms' orbitals, made orthogonal by Löwdin's method, and our own script averages over energy, so counts and shares are approximate.", "A shell's centre is the mean energy of the middle 80% of its filled states, over all its element's atoms, and its marks are the means around their 10% and 90% points. Its count includes its share of the bonds, so a formally empty shell has one too.", "Energies are from the Fermi level, and states are counted down to −12 eV, or −17 for Si 3p. A shell may have gaps between its marks, so its centre is a mean and needn't be a level. Weight in a distant band can pull a mark far out, and the centre too.", "Densities of states are of both spins, and are converged to about 5%, except beside narrow peaks and in dips. Those at the Fermi level are averaged over about 0.1 eV, so beside a steep edge they take in its tail.", "The rest of the states lies in shells that aren't named, such as most elements' outer s, or in no orbital, as between the atoms. Most metals' empty p shells aren't projected on, so their neighbours' counts and shares take in part of that weight.", "The empty d shell of Ca is projected on for the shares, and not for the counts.", "The d shell of Ca is wide enough to take in part of the neighbours' states, so its weight at the Fermi level can be too high."], "values": {"filled_shells": {"Cu 3d": {"electrons_per_atom": 9.7, "centre_eV": -3.59, "lower_mark_eV": -4.4, "upper_mark_eV": -2.6}, "Si 3p": {"electrons_per_atom": 3.7, "centre_eV": -2.88, "lower_mark_eV": -5.3, "upper_mark_eV": -0.5}}, "states_at_the_fermi_level_per_eV_per_atom": 0.38, "mean_states_per_eV_per_atom_in_ranges_from_the_fermi_level": {"−1.5 to 0 eV": 0.43, "−0.3 to 0 eV": 0.37, "0 to 0.3 eV": 0.39, "0 to 1.5 eV": 0.3}, "shares_at_the_fermi_level_percent": {"Si 3p": 39, "Ca 3d": 23, "Cu 3d": 12, "the rest": 26}, "states_at_the_fermi_level_per_eV_per_atom_of_its_element": {"Ca 3d": 0.43, "Cu 3d": 0.12, "Si 3p": 0.5}}, "structure": {"cell": {"a": 4.101, "c": 10.005}, "sites": [["Ca", "2g", 0, 0.5, 0.2644], ["Mg", "1a", 0, 0, 0], ["Cu", "1c", 0.5, 0.5, 0.5], ["Cu", "1d", 0, 0, 0.5], ["Cu", "2g", 0, 0.5, 0.857], ["Si", "1b", 0.5, 0.5, 0], ["Si", "2g", 0, 0.5, 0.6253]], "relaxed_in": "r²SCAN", "starting_structure": "a calculated one from the Alexandria database"}, "ground_state": {"method": "r²SCAN", "program": "our DFT code", "energy_above_hull_meV_per_atom": 45, "magnetic_order": "none"}, "notes_on_the_results": {"notes": ["Within 1.5 eV of the Fermi level the density of states, per eV and atom and averaged over about 0.1 eV, is highest (0.50) at −0.90 eV. Within 1.5 eV of the Fermi level it is lowest (0.18) at the upper end of that range."]}, "run_times": {"this_property": ["Our DFT code, r²SCAN single point with density of states, 2 runs (10 atoms, 324 k-points, 1,792-point k-mesh for the density of states): 24 to 31 s each on 16 vCPUs (AMD EPYC).", "Of these, the runs added for the analysis of the shells (methods run: r²SCAN) used 8.3 vCPU-minutes.", "Of these, the runs added for the analysis of the Fermi level (methods run: r²SCAN) used 6.4 vCPU-minutes.", "A calculation may also rest on runs that weren't added for it."]}}